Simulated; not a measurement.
{"formula": "RbZnMoF6", "space_group": "Imma", "property": "orbital make-up of the electronic states", "method": {"name": "r²SCAN+U (U = 2.7 eV on Mo), with Löwdin's projections of the states", "program": "our DFT code", "known_error": "In our tests on eleven compounds of Cr to Ni, VASP's U, which acts on other orbitals than our DFT code's, gave the d states 1 to 9 points more of the valence edge, in one made the lowest empty state another band's, and moved the d states' centre up by up to 0.4 eV and the anion's p down by up to 0.6 in the five where those were compared, while another choice of orbitals often changes a share by 10 to 60% of itself."}, "notes": ["Our DFT code projects the states on free atoms' orbitals, made orthogonal by Löwdin's method, and our own script averages over energy, so counts and shares are approximate.", "A shell's centre is the mean energy of the middle 80% of its filled states, over all its element's atoms, and its marks are the means around their 10% and 90% points. Its count includes its share of the bonds, so a formally empty shell has one too.", "What a shell has below the lowest energy that is counted, as in the 2s bands of N, O and F, is left out, so its count can be short.", "In our tests against measurement (in arXiv:1505.05245 and arXiv:2007.11150), r²SCAN put the d states of Zn and Cd 1.6 to 3.2 eV too high.", "Energies are from the valence-band top, and states are counted down to −12 eV, or −17 for Rb 4p and Zn 3d. A shell may have gaps between its marks, so its centre is a mean and needn't be a level. Weight in a distant band can pull a mark far out, and the centre too.", "The U lowers the filled states of the shell that it acts on and raises the empty ones, so these figures depend on its size.", "The shares of the highest filled and the lowest empty state are means over any states that are degenerate with them. Those within 0.3 eV can differ, since a flatter band nearby can outweigh that state.", "These states are calculated without spin–orbit coupling, which would split Rb 4p.", "The remaining notes are on the crystal's structure and ground state.", "The gap in r²SCAN+U may be too narrow, but a U on Mo or W can also open a gap in a crystal that is really a metal.", "r²SCAN+U can choose the wrong magnetic order, or give one to a crystal that really has none."], "caution": "Some of these results are doubtful; see the notes after them.", "values": {"filled_shells": {"Rb 4p": {"electrons_per_atom": 6.0, "centre_eV": -10.13, "lower_mark_eV": -10.2, "upper_mark_eV": -10.0}, "Zn 3d": {"electrons_per_atom": 9.9, "centre_eV": -4.28, "lower_mark_eV": -6.1, "upper_mark_eV": -2.3}, "Mo 4d": {"electrons_per_atom": 3.8, "centre_eV": -2.67, "lower_mark_eV": -6.4, "upper_mark_eV": -0.2}, "F 2p": {"electrons_per_atom": 5.7, "centre_eV": -4.5, "lower_mark_eV": -6.3, "upper_mark_eV": -2.7}}, "shares_within_0.3_eV_of_the_valence_band_top_percent": {"Mo 4d": 65, "F 2p": 30, "Zn 3d": 1, "the rest": 3}, "shares_within_0.3_eV_of_the_conduction_band_bottom_percent": {"Mo 4d": 7, "F 2p": 3, "the rest": 90}, "shares_of_the_highest_filled_state_percent": {"Mo 4d": 61, "F 2p": 33, "Zn 3d": 1, "the rest": 4}, "shares_of_the_lowest_empty_state_percent": {"F 2p": 1, "the rest": 99}, "other_spins_edge_below_the_valence_band_top_eV": 1.39, "other_spins_edge_above_the_conduction_band_bottom_eV": 0.15, "top_and_bottom_have_opposite_spins": false}, "structure": {"cell": {"a": 7.384, "b": 7.574, "c": 10.726}, "sites": [["Rb", "4e", 0, 0.25, 0.573], ["Zn", "4c", 0.25, 0.25, 0.25], ["Mo", "4a", 0, 0, 0], ["F", "4e", 0, 0.25, 0.3054], ["F", "4e", 0, 0.25, 0.9193], ["F", "16j", 0.2113, 0.0577, 0.1176]], "relaxed_in": "r²SCAN+U (U = 2.7 eV on Mo)", "starting_structure": "a calculated one from the Alexandria database"}, "ground_state": {"method": "r²SCAN+U", "program": "our DFT code", "energy_above_hull_meV_per_atom": 5, "magnetic_order": "ferromagnetic", "kind_of_order_is_decided_in_this_method": false}, "notes_on_the_results": {"notes": ["The highest energy at which Rb 4p holds most of the states is −9.97 eV, and the next band begins 2.75 eV above that.", "The rest of the states lies in shells that aren't named, such as most elements' outer s, or in no orbital, as between the atoms. At the conduction-band bottom it is so large that the named shells are a poor description. Most metals' empty p shells aren't projected on, so their neighbours' counts and shares take in part of that weight.", "The remaining notes are on the crystal's structure and ground state.", "The magnetic order is undecided, since the lowest states are too close to rank with confidence.", "The gap depends on the order: in r²SCAN+U and on the same k-points, another state, with opposed spins and no net moment, has a gap that is 0.29 eV wider."]}, "run_times": {"this_property": ["Our DFT code, r²SCAN+U single point with density of states (18 atoms, 5×5×5 k-mesh, 11×11×11 k-mesh for the density of states, spin-polarised): 2.2 min on 16 vCPUs (Intel Xeon)."]}}